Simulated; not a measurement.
{"formula": "Cs2PbCl6", "space_group": "Fm-3m", "property": "lattice thermal conductivity", "of": {"temperature_K": 600}, "method": {"name": "the phonons' Boltzmann equation with three-phonon, four-phonon and isotope scattering, and wave-like tunnelling between branches, on forces from r²SCAN+rVV10", "program": "The DFT code, phono3py 4.13 and FourPhonon 1.3, with our own scripts for the force constants", "known_error": "In our tests near 300 K, some in PBEsol, crystals that were too anharmonic for this method or had imaginary modes came out at 0.3 to 4 times the measured value."}, "notes": ["Wavevectors q are in the reciprocal axes of the conventional cell.", "The vibrations are calculated without spin–orbit coupling, which can shift them with such heavy atoms.", "The remaining notes are on the crystal's structure and ground state.", "The gap of a halide in r²SCAN+rVV10 is typically 25 to 35% too narrow, by our tests."], "caution": "Some of these results are doubtful; see the notes after them.", "structure": {"cell": {"a": 10.363}, "sites": [["Cs", "8c", 0.25, 0.25, 0.25], ["Pb", "4a", 0, 0, 0], ["Cl", "24e", 0.2454, 0, 0]], "relaxed_in": "r²SCAN+rVV10", "starting_structure": "a measured one from the Crystallography Open Database"}, "values": {"conductivity_W_per_m_K": null}, "ground_state": {"method": "r²SCAN+rVV10", "program": "dft", "energy_above_hull_meV_per_atom": 0, "magnetic_order": "none"}, "notes_on_the_results": {"notes": ["The conductivity isn't settled, since in displacements as large as thermal motion's at 600 K the cubic forces are 34.9% of the harmonic ones, and we trust force constants of the lattice at rest only up to 30%. The fitted force constants give no imaginary phonon.", "Its phonons' widths are on average 14.3% of their frequencies, where we trust this perturbation theory only up to 8%. Without four-phonon scattering, whose calculated rates are unsure once they are so high, the mean width would be 8.2%. The solution itself came to 0.33 W/(m K), as a mean over directions. That and the figures below may be far off, and count as no values. In our tests, crystals that were too anharmonic mostly came out at 0.4 to 0.9 times their measured conductivities, but CuI at 4 times. The force constants were fitted to the forces in 56 randomly displaced supercells, with Born charges found by perturbation theory with r²SCAN.", "The heat capacity is 1.33 MJ/(m³ K). In displacements as large as classical thermal motion's, the cubic forces are 35% of the harmonic ones. The strongest bonds set that figure, which says little of a loosely held atom. Over all the modes, most of which carry little heat, the phonons' widths are on average 14.3% of their frequencies, and would be 8.2% without four-phonon scattering. Four-phonon collisions make 23% of the scattering of those that carry the heat.", "Half of the heat is carried by phonons below 26 cm⁻¹, and nine tenths below 66, in a spectrum that reaches 284 and whose widest gap runs from 154 to 218. Half is carried by free paths of over 4.1 nm, in modes that hold 1.3% of the heat capacity. Half is carried by phonons that are faster than 1.3 km/s, and half by those that live longer than 2.8 ps. These medians follow whichever modes still carry the heat, so more scattering can raise them.", "By frequency, in steps of 25 cm⁻¹ from zero, the shares of the heat are 46, 40, 5, 1, 0, 1, 0, 0, 0 and 3%, with 2% above 250. By branch, counted from the lowest at each wavevector, the first 6 carry 27, 25, 32, 1, 1 and 2%, and the other 21 together 11%.", "These are the 8 modes with the largest shares of the heat on this mesh of 1,331 wavevectors, each with its number of equivalent wavevectors, its frequency, speed and lifetime, and their joint share: branch 3 at q = (1/11, 1/11, 1/11), ×8, 14 cm⁻¹, 2.6 km/s, 8.2 ps, 4.6%; branch 3 at q = (2/11, 0, 0), ×6, 14 cm⁻¹, 2.3 km/s, 14 ps, 4.2%; branch 3 at q = (3/11, 1/11, 1/11), ×24, 24 cm⁻¹, 2.4 km/s, 4.0 ps, 3.9%; branch 1 at q = (1/11, 1/11, 1/11), ×8, 7 cm⁻¹, 1.3 km/s, 22 ps, 3.0%; branch 2 at q = (1/11, 1/11, 1/11), ×8, 7 cm⁻¹, 1.3 km/s, 22 ps, 3.0%; branch 3 at q = (2/11, 2/11, 0), ×12, 21 cm⁻¹, 2.4 km/s, 4.7 ps, 2.6%; branch 1 at q = (3/11, 1/11, 1/11), ×24, 14 cm⁻¹, 1.5 km/s, 6.3 ps, 2.5%; branch 1 at q = (2/11, 2/11, 0), ×12, 10 cm⁻¹, 1.2 km/s, 17 ps, 2.1%. The modes nearest Γ also stand for the longer waves that the mesh misses, so their shares, and those of the lowest frequencies, depend on the mesh. The four-phonon rates are sampled at random, so the lifetime and share of a mode that is scattered mostly that way can be far off.", "It would be 22% higher without four-phonon scattering, the same with one isotope of each element, and 1% lower by relaxation times, which treat every collision as resisting the flow. Tunnelling between modes gives 38% of it, or 0.12 W/(m K), which is left out of the shares of the heat above. Our own correction for the longest sound waves, which phono3py's mesh samples poorly, gives 6% of the conductivity. In grains of 100 nm, whose walls scatter every phonon, it is 0.31 W/(m K), or 94% as much. That includes 0.12 W/(m K) of tunnelling, which was calculated again with the walls' scattering added to the modes' widths. Of the heat in those grains, tunnelling aside, half is carried below 27 cm⁻¹ and nine tenths below 71, and the lowest three branches carry 83%. Tunnelling isn't calculated again for the mean values without four-phonon scattering and with one isotope of each element, but is held at 0.12 W/(m K).", "By the fitted force constants, the lowest optical mode at Γ is 53 cm⁻¹, with 98% of its kinetic energy on Cs; and the lowest mode of the waves that double the cell, at L, is 28 cm⁻¹, moving the atoms mostly across the wavevector, with 38% of its kinetic energy on Pb, 34% on Cs and 28% on Cl. Under 40 cm⁻¹ the fit can be off by tens of cm⁻¹, and can hide a weak instability. A mode can be low because its atoms are heavy, so these shares needn't show which atom is held most loosely.", "At 600 K its phonons are strongly damped. Heat then also shifts their frequencies, which is left out, and can change the value by a third or more.", "A separate calculation of its harmonic spectrum, by frozen waves, found no imaginary mode at its own wavevectors."]}, "run_times": {"this_property": ["Drawing of randomly displaced supercells: 1 s on 4 vCPUs (AMD EPYC).", "r²SCAN+rVV10 single point, 60 runs: from 6 s (27 atoms, 9 k-points) to 18 s (45 atoms, 12 k-points) on 16 vCPUs (AMD EPYC), summing to 10 min.", "r²SCAN DFPT permittivity and Born charges with their ground state (9 atoms, 4×4×4 k-mesh, further k-points of its own for the field's response): 21 s on 4 vCPUs (AMD EPYC).", "phono3py and FourPhonon, phonon Boltzmann transport with three-phonon scattering and randomly sampled four-phonon processes, after a fit of force constants to given forces (9 atoms, 1,331 three-phonon q-points): 63 s on 16 vCPUs (AMD EPYC).", "Together these used 3.1 vCPU-hours."]}}